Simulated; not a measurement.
{"formula": "PbFeNpO6", "space_group": "P-31c", "property": "refractive index and optical absorption", "method": {"name": "r²SCAN+U by independent particles, moved to HSE06's gap, without excitons, local fields, phonons or spin–orbit coupling", "program": "dft", "known_error": "We have no test on magnets, and in our tests on 54 other crystals with direct gaps over 1.2 eV, it missed the refractive index measured below the gap by 3% on average."}, "notes": ["Spin–orbit coupling, which is left out, narrows the band gap by an estimated 0.14 eV, and may move the onsets by as much.", "HSE06 can hold up moments and open a false gap in a compound that is really a metal, as many with one d electron or a mixed valence are.", "The onsets share the error of HSE06's gap. In our tests on 44 magnetic insulators of 3d metals, HSE06 missed the measured gap, mostly an edge of absorption, by 0.7 eV on average, and was usually too wide.", "The remaining notes are on the crystal's structure and ground state.", "In our tests on oxides, the gap in r²SCAN with a U missed measured ones by 0.5 eV on average, and was about as often too wide as too narrow.", "With spin–orbit coupling a gap in r²SCAN+U is usually too narrow, so it needn't be nearer the real one than the gap without.", "r²SCAN+U can choose the wrong magnetic order, or give one to a crystal that really has none."], "caution": "Some of these results are doubtful; see the notes after them.", "values": {"refractive_index_at_long_wavelengths": 2.36, "electronic_permittivity": 5.55, "refractive_index_at_589_nm": 2.68, "refractive_index_at_589_nm_by_polarisation": {"across c": 2.76, "along c": 2.53}, "birefringence_at_long_wavelengths": 0.121, "birefringence_at_589_nm": 0.24, "abbe_number": null, "onset_of_direct_absorption_at_1_per_μm_eV": 2.08, "onset_above_band_gap_eV": 0.08, "onset_of_direct_absorption_at_10_per_μm_eV": 2.96, "direct_absorption_at_589_nm_per_μm": 2.4, "efficiency_of_an_ideal_solar_cell_0.5_μm_thick_by_direct_absorption_percent": 19.0}, "structure": {"cell": {"a": 5.391, "c": 10.597}, "sites": [["Pb", "2b", 0, 0, 0], ["Fe", "2c", "1/3", "2/3", 0.25], ["Np", "2d", "2/3", "1/3", 0.25], ["O", "12i", 0.0017, 0.3733, 0.6468]], "relaxed_in": "r²SCAN+U (U = 2.5 eV on Fe)", "starting_structure": "a calculated one from the Alexandria database"}, "ground_state": {"method": "r²SCAN+U", "program": "dft", "energy_above_hull_meV_per_atom": 95, "magnetic_order": "antiferromagnetic"}, "notes_on_the_results": {"notes": ["Every transition is moved up by 1.41 eV, which makes the least direct gap 2.05 eV, as in HSE06. The band gap in HSE06 is 2.00 eV, and without phonons nothing is absorbed between the two.", "The transition across r²SCAN+U's least direct gap is weak: its Kane energy 2|p|²/m is 0.01 eV, as a mean over polarisations (0.02 across c and 0.00 along c). That is summed over the 4 transitions within about 0.03 eV of the lowest. No transition at that point up to 3.0 eV higher has a mean Kane energy of 1 eV.", "Some polarisation reaches 1 per μm at 2.07 eV, and at 2.17 eV all of them do, a spread of 0.10 eV. By axis, it is first reached at 2.07 eV across c and 2.17 eV along c.", "Up to 9 eV, the mean ε₂, smoothed by 0.1 eV, has 5 peaks, of which the lowest in energy and the most prominent are 0.66 at 2.2 eV, 3.9 at 3.3 eV, 4.9 at 4.8 eV and 6.2 at 7.5 eV.", "Light of 589 nm lies above the direct gap, so the index there is the real part of a complex one, which we haven't tested and which can change fast with the wavelength. The mean index rises by 0.0992 from 656 to 486 nm, for an Abbe number of 16.9, which doesn't count, since the crystal absorbs at or near those wavelengths.", "Sunlight (AM1.5G) offers 14.5 mA/cm² above the band gap of 2.00 eV, of which a film 500 nm thick on a mirror, with no reflection at its front, absorbs 12.1. With only the radiative loss of a perfect absorber with that gap, a film's efficiency would be 19.0%. That is as uncertain as the absorption near the edge.", "The shift exceeds the gap that it corrects, so the strength of the absorption near the edge is uncertain. Where that absorption is strong, the index is uncertain too, even at long wavelengths. In a magnet one shift for all transitions is crude, and those within an ion's own shell, which colour many such crystals, are missing. If p, d or f levels of Pb and Np form a band edge, spin–orbit coupling mixes them, which can brighten a weak or forbidden transition, though not one that parity forbids, and can shrink the spread between polarisations. r²SCAN+U misplaces the f levels of Np, so the transitions from or to them are unreliable.", "The order of its spins splits polarisations that the given structure makes alike, so the spread of the onsets is unsure, and the birefringence may owe something to that order.", "The remaining notes are on the crystal's structure and ground state.", "The ground state's band edges weren't searched for again with spin–orbit coupling, so its gap with that may be too wide."]}, "run_times": {"this_property": ["HSE06 single point with band energies (36 atoms, 16 k-points, bands at 6 k-points, spin-polarised): 14 min on 32 vCPUs (Intel Xeon).", "r²SCAN+U single point with independent-particle optics, 2 runs (36 atoms, 96 k-points, spin-polarised): 66 s (1 k-point for the optics, 115 empty bands) and 74 min (180 empty bands, k·p interpolation between the k-points) on 16 vCPUs (AMD EPYC).", "Together these used 27 vCPU-hours."]}}